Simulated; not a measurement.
{"formula": "Hf3Ni6P5", "space_group": "Pmmn", "property": "Bader charges", "method": {"name": "r²SCAN, with Bader's analysis of the density", "program": "our DFT code", "known_error": "In our tests on over 100 crystals, our DFT code's and VASP's mean charges of an element differed by 0.01 e in the median, and by about 0.3 e at most, in perchlorates, where our DFT code's match a calculation with all the electrons."}, "notes": ["Sites are numbered by element in the order of the structure's list, and are given only where an element's atoms differ by 0.05 e or more.", "A Bader charge is not an oxidation state: in a salt it's usually smaller, and in an alloy it also counts how the atoms share the space.", "Our own script averages the atoms' charges, and gives any maximum of the density on a bond between two like atoms of a non-metal or metalloid to those atoms.", "Electrons between the atoms, as in an electride, count as an atom's unless the density has a maximum there.", "The values leave out spin–orbit coupling."], "values": {"mean_charges_e": {"Hf": 1.8, "Ni": -0.12, "P": -0.93}, "charges_of_unlike_sites_e": {"Ni1": -0.26, "Ni2": -0.08, "Ni3": -0.06, "Ni4": -0.14, "P1": -1.14, "P2": -0.77, "P3": -0.99}, "mean_basin_volumes_Å3": {"Hf": 12.7, "Ni": 11.0, "P": 15.5}}, "structure": {"origin_choice": 2, "cell": {"a": 3.573, "b": 11.16, "c": 9.092}, "sites": [["Hf", "2a", 0.25, 0.25, 0.2372], ["Hf", "4e", 0.25, 0.5951, 0.2568], ["Ni", "2b", 0.25, 0.75, 0.0234], ["Ni", "2b", 0.25, 0.75, 0.5218], ["Ni", "4e", 0.25, 0.082, 0.4947], ["Ni", "4e", 0.25, 0.5636, 0.8937], ["P", "2a", 0.25, 0.25, 0.6372], ["P", "4e", 0.25, 0.1271, 0.9697], ["P", "4e", 0.25, 0.58, 0.6535]], "relaxed_in": "r²SCAN", "starting_structure": "a calculated one from the Alexandria database"}, "ground_state": {"method": "r²SCAN", "program": "our DFT code", "energy_above_hull_meV_per_atom": 38, "magnetic_order": "none"}, "run_times": {"this_property": ["Our DFT code, r²SCAN single point with Bader charges (28 atoms, 240 k-points): 1.7 min on 16 vCPUs (Intel Xeon)."]}}